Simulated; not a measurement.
{"formula": "Ti2Ni4GaAl", "space_group": "P-3m1", "property": "Bader charges", "method": {"name": "r²SCAN, with Bader's analysis of the density", "program": "our DFT code", "known_error": "In our tests on over 100 crystals, our DFT code's and VASP's mean charges of an element differed by 0.01 e in the median, and by about 0.3 e at most, in perchlorates, where our DFT code's match a calculation with all the electrons."}, "notes": ["Sites are numbered by element in the order of the structure's list, and are given only where an element's atoms differ by 0.05 e or more.", "A Bader charge is not an oxidation state: in a salt it's usually smaller, and in an alloy it also counts how the atoms share the space.", "Our own script averages the atoms' charges, and gives any maximum of the density on a bond between two like atoms of a non-metal or metalloid to those atoms.", "Electrons between the atoms, as in an electride, count as an atom's unless the density has a maximum there."], "values": {"mean_charges_e": {"Ti": 1.48, "Ni": -1.21, "Ga": 0.08, "Al": 1.79}, "charges_of_unlike_sites_e": {"Ni1": -1.63, "Ni2": -0.78}, "mean_basin_volumes_Å3": {"Ti": 10.0, "Ni": 15.9, "Ga": 13.9, "Al": 6.8}}, "structure": {"cell": {"a": 3.982, "c": 7.591}, "sites": [["Ti", "2d", "1/3", "2/3", 0.2498], ["Ni", "2d", "1/3", "2/3", 0.5858], ["Ni", "2d", "1/3", "2/3", 0.9125], ["Ga", "1a", 0, 0, 0], ["Al", "1b", 0, 0, 0.5]], "relaxed_in": "r²SCAN", "starting_structure": "a calculated one from the Open Quantum Materials Database"}, "ground_state": {"method": "r²SCAN", "program": "our DFT code", "energy_above_hull_meV_per_atom": 53, "magnetic_order": "none"}, "run_times": {"this_property": ["Our DFT code, r²SCAN single point with Bader charges (8 atoms, 1,029 k-points): 44 s on 4 vCPUs (Intel Xeon)."]}}